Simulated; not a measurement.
{"series": "Responses to fields and strains: Al0.75Sc0.25N with 4 Mg on cation sites and 4 X on cation sites, in a cell of 48 formula units, stress-free", "what_changes": "the element X", "about": "These values are gathered from the members' own records, and the series may have further members that aren't given here. A pair of members is compared in the methods that have both. The methods disagree on it if two put it in opposite orders, each by more than any stated margin, and it's otherwise too close to tell if one is within that margin. Signs are counted likewise. A percentage is null where the mean size is within the margin. Agreement between methods doesn't show that they're right.", "quantities": [{"quantity": "the wurtzite phase's static permittivity along c", "methods_and_checks": ["DFT, for one domain at 0 K, from structures that the learned potential PET-MAD proposed. Each functional has its own relaxations. Against measurements, the static permittivity of stress-free cells in r²SCAN+rVV10 had errors of −35 to +15% (9 values) in AlN and its alloys."], "members": [{"member": "Ti", "r²SCAN+rVV10": 13.86, "r²SCAN": 13.83, "PBEsol": 15.09, "LDA": 14.96, "HSE06": 13.7}, {"member": "Zr", "r²SCAN+rVV10": 14.07, "r²SCAN": 14.01, "PBEsol": 15.39, "LDA": 15.29, "HSE06": 13.98}, {"member": "Hf", "r²SCAN+rVV10": 13.66, "r²SCAN": 13.6, "PBEsol": 14.89, "LDA": 14.78, "HSE06": 13.58}, {"member": "Si", "r²SCAN+rVV10": 12.6, "r²SCAN": 12.63, "PBEsol": 13.5, "LDA": 13.26, "HSE06": 12.49}], "agreement": {"margin": 0.05, "all methods": {"on_each_member's_sign": {"agree": 4, "disagree": 0}, "on_each_pair's_order": {"agree": 6, "disagree": 0}}, "r²SCAN against r²SCAN+rVV10": {"on_each_member's_sign": {"agree": 4, "disagree": 0}, "on_each_pair's_order": {"agree": 6, "disagree": 0}, "mean_difference": -0.03, "mean_absolute_difference_as_percent_of_the_mean_size": 0.3, "mean_absolute_difference_in_changes_between_members_as_percent_of_their_mean_size": 6.5}, "PBEsol against r²SCAN+rVV10": {"on_each_member's_sign": {"agree": 4, "disagree": 0}, "on_each_pair's_order": {"agree": 6, "disagree": 0}, "mean_difference": 1.17, "mean_absolute_difference_as_percent_of_the_mean_size": 8.6, "mean_absolute_difference_in_changes_between_members_as_percent_of_their_mean_size": 27.3}, "LDA against r²SCAN+rVV10": {"on_each_member's_sign": {"agree": 4, "disagree": 0}, "on_each_pair's_order": {"agree": 6, "disagree": 0}, "mean_difference": 1.02, "mean_absolute_difference_as_percent_of_the_mean_size": 7.6, "mean_absolute_difference_in_changes_between_members_as_percent_of_their_mean_size": 36.9}, "HSE06 against r²SCAN+rVV10": {"on_each_member's_sign": {"agree": 4, "disagree": 0}, "on_each_pair's_order": {"agree": 6, "disagree": 0}, "mean_difference": -0.11, "mean_absolute_difference_as_percent_of_the_mean_size": 0.8, "mean_absolute_difference_in_changes_between_members_as_percent_of_their_mean_size": 5.6}}}, {"quantity": "the wurtzite phase's e33, in C/m²", "methods_and_checks": ["DFT, for one domain at 0 K, from structures that the learned potential PET-MAD proposed. Each functional has its own relaxations. Against measurements, the constants e of stress-free cells in r²SCAN+rVV10 had errors of −13 to +24% (14 values) in AlN and its alloys."], "members": [{"member": "Ti", "r²SCAN+rVV10": 2.57, "r²SCAN": 2.46, "PBEsol": 2.8, "LDA": 2.99, "HSE06": 2.56}, {"member": "Zr", "r²SCAN+rVV10": 2.75, "r²SCAN": 2.63, "PBEsol": 3.02, "LDA": 3.22, "HSE06": 2.78}, {"member": "Hf", "r²SCAN+rVV10": 2.73, "r²SCAN": 2.61, "PBEsol": 2.97, "LDA": 3.16, "HSE06": 2.75}, {"member": "Si", "r²SCAN+rVV10": 2.27, "r²SCAN": 2.19, "PBEsol": 2.39, "LDA": 2.52, "HSE06": 2.27}], "agreement": {"margin": 0.015, "all methods": {"on_each_member's_sign": {"agree": 4, "disagree": 0}, "on_each_pair's_order": {"agree": 6, "disagree": 0}}, "r²SCAN against r²SCAN+rVV10": {"on_each_member's_sign": {"agree": 4, "disagree": 0}, "on_each_pair's_order": {"agree": 6, "disagree": 0}, "mean_difference": -0.108, "mean_absolute_difference_as_percent_of_the_mean_size": 4.2, "mean_absolute_difference_in_changes_between_members_as_percent_of_their_mean_size": 8.1}, "PBEsol against r²SCAN+rVV10": {"on_each_member's_sign": {"agree": 4, "disagree": 0}, "on_each_pair's_order": {"agree": 6, "disagree": 0}, "mean_difference": 0.215, "mean_absolute_difference_as_percent_of_the_mean_size": 8.3, "mean_absolute_difference_in_changes_between_members_as_percent_of_their_mean_size": 28.7}, "LDA against r²SCAN+rVV10": {"on_each_member's_sign": {"agree": 4, "disagree": 0}, "on_each_pair's_order": {"agree": 6, "disagree": 0}, "mean_difference": 0.393, "mean_absolute_difference_as_percent_of_the_mean_size": 15.2, "mean_absolute_difference_in_changes_between_members_as_percent_of_their_mean_size": 41.9}, "HSE06 against r²SCAN+rVV10": {"on_each_member's_sign": {"agree": 4, "disagree": 0}, "on_each_pair's_order": {"agree": 6, "disagree": 0}, "mean_difference": 0.01, "mean_absolute_difference_as_percent_of_the_mean_size": 0.6, "mean_absolute_difference_in_changes_between_members_as_percent_of_their_mean_size": 8.7}}}, {"quantity": "the wurtzite phase's d33 with its plane clamped, in pm/V", "methods_and_checks": ["DFT, for one domain at 0 K, from structures that the learned potential PET-MAD proposed. Each functional has its own relaxations. Against measurements, the constants d of stress-free cells in r²SCAN+rVV10 had errors of −22 to +28% (9 values) in AlN and its alloys."], "members": [{"member": "Ti", "r²SCAN+rVV10": 12.92, "r²SCAN": 12.11, "PBEsol": 16.3, "LDA": 17.46, "HSE06": 12.81}, {"member": "Zr", "r²SCAN+rVV10": 14.59, "r²SCAN": 13.63, "PBEsol": 18.74, "LDA": 19.97, "HSE06": 14.88}, {"member": "Hf", "r²SCAN+rVV10": 14.41, "r²SCAN": 13.46, "PBEsol": 18.28, "LDA": 19.43, "HSE06": 14.69}, {"member": "Si", "r²SCAN+rVV10": 9.53, "r²SCAN": 9.13, "PBEsol": 11.18, "LDA": 11.49, "HSE06": 9.59}], "agreement": {"margin": 0.05, "all methods": {"on_each_member's_sign": {"agree": 4, "disagree": 0}, "on_each_pair's_order": {"agree": 6, "disagree": 0}}, "r²SCAN against r²SCAN+rVV10": {"on_each_member's_sign": {"agree": 4, "disagree": 0}, "on_each_pair's_order": {"agree": 6, "disagree": 0}, "mean_difference": -0.78, "mean_absolute_difference_as_percent_of_the_mean_size": 6.1, "mean_absolute_difference_in_changes_between_members_as_percent_of_their_mean_size": 10.9}, "PBEsol against r²SCAN+rVV10": {"on_each_member's_sign": {"agree": 4, "disagree": 0}, "on_each_pair's_order": {"agree": 6, "disagree": 0}, "mean_difference": 3.26, "mean_absolute_difference_as_percent_of_the_mean_size": 25.4, "mean_absolute_difference_in_changes_between_members_as_percent_of_their_mean_size": 47.9}, "LDA against r²SCAN+rVV10": {"on_each_member's_sign": {"agree": 4, "disagree": 0}, "on_each_pair's_order": {"agree": 6, "disagree": 0}, "mean_difference": 4.22, "mean_absolute_difference_as_percent_of_the_mean_size": 32.8, "mean_absolute_difference_in_changes_between_members_as_percent_of_their_mean_size": 64.4}, "HSE06 against r²SCAN+rVV10": {"on_each_member's_sign": {"agree": 4, "disagree": 0}, "on_each_pair's_order": {"agree": 6, "disagree": 0}, "mean_difference": 0.13, "mean_absolute_difference_as_percent_of_the_mean_size": 1.4, "mean_absolute_difference_in_changes_between_members_as_percent_of_their_mean_size": 8.5}}}, {"quantity": "the wurtzite phase's thickness coupling kt², in %", "methods_and_checks": ["DFT, for one domain at 0 K, from structures that the learned potential PET-MAD proposed. Each functional has its own relaxations. Against measurements, the coupling of stress-free cells in r²SCAN+rVV10 had errors of −4 to +94% (7 values) in AlN and its alloys."], "members": [{"member": "Ti", "r²SCAN+rVV10": 21.3, "r²SCAN": 19.6, "PBEsol": 25.5, "LDA": 28.3, "HSE06": 21.3}, {"member": "Zr", "r²SCAN+rVV10": 24.4, "r²SCAN": 22.4, "PBEsol": 29.3, "LDA": 32.2, "HSE06": 25.0}, {"member": "Hf", "r²SCAN+rVV10": 24.6, "r²SCAN": 22.6, "PBEsol": 29.2, "LDA": 31.9, "HSE06": 25.1}, {"member": "Si", "r²SCAN+rVV10": 16.2, "r²SCAN": 15.1, "PBEsol": 18.3, "LDA": 19.8, "HSE06": 16.4}], "agreement": {"margin": 0.15, "all methods": {"on_each_member's_sign": {"agree": 4, "disagree": 0}, "on_each_pair's_order": {"agree": 5, "disagree": 1}}, "r²SCAN against r²SCAN+rVV10": {"on_each_member's_sign": {"agree": 4, "disagree": 0}, "on_each_pair's_order": {"agree": 6, "disagree": 0}, "mean_difference": -1.7, "mean_absolute_difference_as_percent_of_the_mean_size": 7.9, "mean_absolute_difference_in_changes_between_members_as_percent_of_their_mean_size": 10.6}, "PBEsol against r²SCAN+rVV10": {"on_each_member's_sign": {"agree": 4, "disagree": 0}, "on_each_pair's_order": {"agree": 5, "disagree": 0, "too_close_to_tell": 1}, "mean_difference": 3.95, "mean_absolute_difference_as_percent_of_the_mean_size": 18.3, "mean_absolute_difference_in_changes_between_members_as_percent_of_their_mean_size": 31.1}, "LDA against r²SCAN+rVV10": {"on_each_member's_sign": {"agree": 4, "disagree": 0}, "on_each_pair's_order": {"agree": 5, "disagree": 1}, "mean_difference": 6.43, "mean_absolute_difference_as_percent_of_the_mean_size": 29.7, "mean_absolute_difference_in_changes_between_members_as_percent_of_their_mean_size": 45.6}, "HSE06 against r²SCAN+rVV10": {"on_each_member's_sign": {"agree": 4, "disagree": 0}, "on_each_pair's_order": {"agree": 5, "disagree": 0, "too_close_to_tell": 1}, "mean_difference": 0.325, "mean_absolute_difference_as_percent_of_the_mean_size": 1.5, "mean_absolute_difference_in_changes_between_members_as_percent_of_their_mean_size": 7.4}}}, {"quantity": "the wurtzite phase's C33, in GPa", "methods_and_checks": ["DFT, for one domain at 0 K, from structures that the learned potential PET-MAD proposed. Each functional has its own relaxations. Against measurements, the stiffness of stress-free cells in r²SCAN+rVV10 had errors of −16 to +14% (19 values) in AlN and its alloys."], "members": [{"member": "Ti", "r²SCAN+rVV10": 199.0, "r²SCAN": 203.0, "PBEsol": 172.0, "LDA": 172.0, "HSE06": 200.0}, {"member": "Zr", "r²SCAN+rVV10": 189.0, "r²SCAN": 193.0, "PBEsol": 161.0, "LDA": 161.0, "HSE06": 187.0}, {"member": "Hf", "r²SCAN+rVV10": 190.0, "r²SCAN": 194.0, "PBEsol": 163.0, "LDA": 163.0, "HSE06": 187.0}, {"member": "Si", "r²SCAN+rVV10": 238.0, "r²SCAN": 240.0, "PBEsol": 214.0, "LDA": 220.0, "HSE06": 237.0}], "agreement": {"margin": 1.5, "all methods": {"on_each_member's_sign": {"agree": 4, "disagree": 0}, "on_each_pair's_order": {"agree": 5, "disagree": 0, "too_close_to_tell": 1}}, "r²SCAN against r²SCAN+rVV10": {"on_each_member's_sign": {"agree": 4, "disagree": 0}, "on_each_pair's_order": {"agree": 5, "disagree": 0, "too_close_to_tell": 1}, "mean_difference": 3.5, "mean_absolute_difference_as_percent_of_the_mean_size": 1.7, "mean_absolute_difference_in_changes_between_members_as_percent_of_their_mean_size": 3.8}, "PBEsol against r²SCAN+rVV10": {"on_each_member's_sign": {"agree": 4, "disagree": 0}, "on_each_pair's_order": {"agree": 5, "disagree": 0, "too_close_to_tell": 1}, "mean_difference": -26.5, "mean_absolute_difference_as_percent_of_the_mean_size": 13.0, "mean_absolute_difference_in_changes_between_members_as_percent_of_their_mean_size": 7.7}, "LDA against r²SCAN+rVV10": {"on_each_member's_sign": {"agree": 4, "disagree": 0}, "on_each_pair's_order": {"agree": 5, "disagree": 0, "too_close_to_tell": 1}, "mean_difference": -25.0, "mean_absolute_difference_as_percent_of_the_mean_size": 12.3, "mean_absolute_difference_in_changes_between_members_as_percent_of_their_mean_size": 19.2}, "HSE06 against r²SCAN+rVV10": {"on_each_member's_sign": {"agree": 4, "disagree": 0}, "on_each_pair's_order": {"agree": 5, "disagree": 0, "too_close_to_tell": 1}, "mean_difference": -1.25, "mean_absolute_difference_as_percent_of_the_mean_size": 0.9, "mean_absolute_difference_in_changes_between_members_as_percent_of_their_mean_size": 8.3}}}]}